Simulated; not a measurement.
{"formula": "Sc3CrRu4", "space_group": "P4/mmm", "property": "orbital make-up of the electronic states", "method": {"name": "r²SCAN, with Löwdin's projections of the states", "program": "our DFT code", "known_error": "In our tests on 61 crystals, our DFT code and VASP agreed within 0.05 eV on a centre and 1 point on a share nine times in ten, but another choice of orbitals often changes a share by 10 to 60% of itself, and typically moves a centre by 0.1 eV, or by 0.3 for an early metal's d and 0.7 for a metal's p."}, "notes": ["Our DFT code projects the states on free atoms' orbitals, made orthogonal by Löwdin's method, and our own script averages over energy, so counts and shares are approximate.", "A shell's centre is the mean energy of the middle 80% of its filled states, over all its element's atoms, and its marks are the means around their 10% and 90% points. Its count includes its share of the bonds, so a formally empty shell has one too.", "Energies are from the Fermi level, and states are counted down to −12 eV, or −17 for Sc 3d and Cr 3d. A shell may have gaps between its marks, so its centre is a mean and needn't be a level. Weight in a distant band can pull a mark far out, and the centre too.", "Densities of states are of both spins, and are converged to about 5%, except beside narrow peaks and in dips. Those at the Fermi level are averaged over about 0.1 eV, so beside a steep edge they take in its tail.", "The rest of the states lies in shells that aren't named, such as most elements' outer s, or in no orbital, as between the atoms. Most metals' empty p shells aren't projected on, so their neighbours' counts and shares take in part of that weight.", "The d shell of Sc is wide enough to take in part of the neighbours' states, so its weight in the filled states and at the Fermi level can be too high.", "The remaining notes are on the crystal's structure and ground state.", "r²SCAN puts the magnetic metals Cr, Fe and Co too low in energy beside many of their compounds, so one that has been made can seem unstable, most of all where that element is among its competing phases.", "r²SCAN can give a metal moments that are too large, or that the real one lacks, and can choose the wrong order."], "structure": {"cell": {"a": 3.13, "c": 12.621}, "sites": [["Sc", "1a", 0, 0, 0], ["Sc", "2g", 0, 0, 0.2546], ["Cr", "1b", 0, 0, 0.5], ["Ru", "2h", 0.5, 0.5, 0.1292], ["Ru", "2h", 0.5, 0.5, 0.3881]], "relaxed_in": "r²SCAN", "starting_structure": "a calculated one from the Alexandria database"}, "values": {"filled_shells": {"Sc 3d": {"electrons_per_atom": 1.8, "centre_eV": -1.94, "lower_mark_eV": -3.5, "upper_mark_eV": -0.5}, "Cr 3d": {"electrons_per_atom": 4.9, "centre_eV": -2.15, "lower_mark_eV": -4.0, "upper_mark_eV": -0.4}, "Ru 4d": {"electrons_per_atom": 7.5, "centre_eV": -2.0, "lower_mark_eV": -3.6, "upper_mark_eV": -0.6}}, "states_at_the_fermi_level_per_eV_per_atom": 0.65, "mean_states_per_eV_per_atom_in_ranges_from_the_fermi_level": {"−1.5 to 0 eV": 1.36, "−0.3 to 0 eV": 0.81, "0 to 0.3 eV": 0.54, "0 to 1.5 eV": 0.51}, "shares_at_the_fermi_level_percent": {"Ru 4d": 43, "Cr 3d": 20, "Sc 3d": 17, "the rest": 20}, "states_at_the_fermi_level_per_eV_per_atom_of_its_element": {"Sc 3d": 0.29, "Cr 3d": 1.06, "Ru 4d": 0.56}}, "ground_state": {"method": "r²SCAN", "program": "our DFT code", "energy_above_hull_meV_per_atom": 46, "magnetic_order": "antiferromagnetic"}, "notes_on_the_results": {"notes": ["Within 1.5 eV of the Fermi level the density of states, per eV and atom and averaged over about 0.1 eV, is highest (1.78) at −1.20 eV. Within 1.5 eV of the Fermi level it is lowest (0.29) at +1.30 eV."]}, "run_times": {"this_property": ["Our DFT code, r²SCAN single point with density of states (16 atoms, 198 k-points, 1,386-point k-mesh for the density of states, spin-polarised): 74 s on 16 vCPUs (AMD EPYC)."]}}